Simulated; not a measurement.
{"formula": "BaNiSn3", "space_group": "I4mm", "property": "phonon spectrum", "method": {"name": "harmonic phonons by finite displacements in r²SCAN", "program": "The DFT code for the forces and phonopy 4.13 for the interpolation, with our own scripts for the force constants and sums", "known_error": "In our tests on crystals that r²SCAN makes metals without moments, the entropy at 298 K was typically 2% from the measured one and at worst 13% too low (13 crystals), the highest optical frequency at Γ, without any longitudinal shift, typically 4% and at worst 14% (14), and the zone's boundary wasn't tested."}, "notes": ["The force constants are from frozen waves at 10 distinct wavevectors, on a superlattice that is at least 13 Å across.", "The electrons are smeared by 0.15 eV, which weakens any anomaly that comes from the Fermi surface.", "The sums over the modes are given whether or not the crystal survives to each temperature, and leave out anharmonicity, thermal expansion and the electrons' part.", "The k-points can move a metal's low modes far: in our tests a denser mesh raised one by half in one metal, and made a large imaginary one real in another.", "An instability that the Fermi surface causes between the calculated wavevectors could be missed, as could a weak one to a uniform strain.", "The Debye temperature is that of a Debye spectrum with the same mean frequency, and can lie far from the usual one, which rests on the sound waves.", "The dispersion's lines are in the reciprocal axes of the conventional cell, and run from Γ up to the wave that doubles the primitive cell. A point with * is interpolated, which is least sure for the lowest branches, and can make a real mode imaginary.", "Wavevectors q are in the reciprocal axes of the conventional cell.", "The values leave out spin–orbit coupling."], "values": {"has_imaginary_modes": false, "highest_frequency_cm-1": 198, "optical_frequencies_at_gamma_cm-1": [77, 77, 91, 101, 101, 101, 122, 122, 149, 184, 184, 192], "frequencies_at_zone_boundary_cm-1": {"q = (0, 0, 1)": [51, 51, 64, 64, 89, 89, 89, 99, 101, 113, 131, 131, 184, 184, 193], "q = (1/2, 0, 1/2)": [62, 65, 68, 75, 81, 92, 106, 111, 112, 115, 131, 142, 165, 186, 195], "q = (1/2, 1/2, 0)": [62, 66, 66, 81, 82, 96, 105, 113, 125, 134, 144, 151, 161, 167, 196]}, "dispersion_cm-1": {"(ζ, 0, 0)": {"ζ = 0": [0, 0, 0, 77, 77, 91, 101, 101, 101, 122, 122, 149, 184, 184, 192], "ζ = 1/4*": [37, 38, 62, 75, 80, 89, 99, 101, 114, 114, 128, 145, 178, 186, 193], "ζ = 1/2": [62, 67, 69, 79, 80, 90, 103, 111, 112, 118, 130, 142, 165, 186, 195], "ζ = 3/4*": [59, 60, 68, 72, 86, 89, 99, 106, 110, 120, 125, 130, 175, 185, 196], "ζ = 1": [51, 51, 64, 64, 89, 89, 89, 99, 101, 113, 131, 131, 184, 184, 193]}, "(ζ, ζ, 0)": {"ζ = 0": [0, 0, 0, 77, 77, 91, 101, 101, 101, 122, 122, 149, 184, 184, 192], "ζ = 1/8*": [24, 27, 46, 79, 81, 87, 97, 102, 107, 119, 127, 147, 182, 183, 193], "ζ = 1/4": [43, 53, 72, 82, 86, 92, 96, 100, 108, 127, 135, 141, 176, 180, 194], "ζ = 3/8*": [58, 67, 71, 79, 81, 90, 107, 113, 117, 130, 141, 144, 167, 173, 196], "ζ = 1/2": [62, 66, 66, 81, 82, 96, 105, 113, 125, 134, 144, 151, 161, 167, 196]}, "(0, 0, ζ)": {"ζ = 0": [0, 0, 0, 77, 77, 91, 101, 101, 101, 122, 122, 149, 184, 184, 192], "ζ = 1/4*": [17, 17, 29, 76, 76, 93, 98, 98, 102, 123, 123, 145, 184, 184, 193], "ζ = 1/2": [32, 32, 55, 73, 73, 93, 93, 96, 101, 127, 127, 136, 184, 184, 193], "ζ = 3/4*": [45, 45, 68, 68, 77, 90, 90, 99, 100, 123, 130, 130, 184, 184, 193], "ζ = 1": [51, 51, 64, 64, 89, 89, 89, 99, 101, 113, 131, 131, 184, 184, 193]}}, "density_of_states": {"bin_width_cm-1": 10, "percent_of_modes": [0, 0, 0, 1, 2, 5, 8, 9, 11, 9, 10, 6, 8, 8, 4, 0, 4, 4, 5, 7]}, "mean_frequency_cm-1": 113, "mean_frequency_by_element_cm-1": {"Ba": 90, "Ni": 159, "Sn": 105}, "debye_temperature_of_the_mean_frequency_K": 217, "widest_gap_cm-1": 10, "branch_groups": [{"branches": 12, "range_cm-1": [0, 151], "kinetic_energy_percent": {"Sn": 69, "Ba": 25}}, {"branches": 2, "range_cm-1": [161, 186], "kinetic_energy_percent": {"Ni": 74, "Sn": 26}}, {"branches": 1, "range_cm-1": [192, 198], "kinetic_energy_percent": {"Ni": 76, "Sn": 24}}], "zero_point_energy_meV_per_atom": 21.0, "vibrational_free_energy_meV_per_atom": {"50 K": 20, "100 K": 14, "200 K": -13, "298 K": -52, "600 K": -214, "1000 K": -490}, "vibrational_entropy_J_per_K_mol_atoms": {"50 K": 6.4, "100 K": 17.6, "200 K": 32.8, "298 K": 42.4, "600 K": 59.6, "1000 K": 72.2}, "isochoric_heat_capacity_J_per_K_mol_atoms": {"50 K": 11.9, "100 K": 19.8, "200 K": 23.5, "298 K": 24.3, "600 K": 24.8, "1000 K": 24.9}, "isochoric_specific_heat_at_298_K_J_per_g_K": 0.22, "mean_on_site_force_constant_N_per_m": {"Ba": 71, "Ni": 94, "Sn": 87}, "rms_displacement_along_one_axis_at_298_K_Å": {"Ba": 0.098, "Ni": 0.093, "Sn": 0.094}, "rms_displacement_along_one_axis_at_0_K_Å": {"Ba": 0.039, "Ni": 0.046, "Sn": 0.039}, "rms_displacement_by_axis_at_298_K_Å": {"Ba": {"c": 0.1, "perpendicular to c": 0.097}, "Ni": {"c": 0.089, "perpendicular to c": 0.095}, "Sn": {"c": 0.092, "perpendicular to c": 0.095}}}, "structure": {"cell": {"a": 4.833, "c": 10.971}, "sites": [["Ba", "2a", 0, 0, 0], ["Ni", "2a", 0, 0, 0.3417], ["Sn", "2a", 0, 0, 0.5739], ["Sn", "4b", 0, 0.5, 0.2512]], "relaxed_in": "r²SCAN", "starting_structure": "a calculated one from the Materials Project"}, "ground_state": {"method": "r²SCAN", "program": "dft", "energy_above_hull_meV_per_atom": 10, "magnetic_order": "none"}, "notes_on_the_results": {"notes": ["The zone's boundary is listed only where a wave doubles the cell. The softest mode there has 67% of its kinetic energy on Sn, 22% on Ba and 11% on Ni, and moves the atoms mostly perpendicular to c."]}, "run_times": {"this_property": ["r²SCAN single point (5 atoms, 1,024 k-points): 26 s on 4 vCPUs (AMD EPYC).", "r²SCAN single point, 58 runs: from 15 s (5 atoms, 1,024 k-points) to 1.8 min (20 atoms, 256 k-points) on 16 vCPUs (AMD EPYC), summing to 62 min.", "phonopy, phonon spectrum and thermal properties from given force constants (5 atoms): 1 s on 4 vCPUs (Intel Xeon).", "phonopy, phonon density of states from given force constants (5 atoms): 2 s on 4 vCPUs (Intel Xeon).", "phonopy, phonon dispersion from given force constants (5 atoms): 2 s on 4 vCPUs (Intel Xeon).", "Together these used 17 vCPU-hours."]}}